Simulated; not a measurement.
{"formula": "Y6CuS5", "space_group": "C2/m", "property": "orbital make-up of the electronic states", "method": {"name": "r²SCAN, with Löwdin's projections of the states", "program": "our DFT code", "known_error": "In our tests on 61 crystals, our DFT code and VASP agreed within 0.05 eV on a centre and 1 point on a share nine times in ten, but another choice of orbitals often changes a share by 10 to 60% of itself, and typically moves a centre by 0.1 eV, or by 0.3 for an early metal's d and 0.7 for a metal's p."}, "notes": ["Our DFT code projects the states on free atoms' orbitals, made orthogonal by Löwdin's method, and our own script averages over energy, so counts and shares are approximate.", "A shell's centre is the mean energy of the middle 80% of its filled states, over all its element's atoms, and its marks are the means around their 10% and 90% points. Its count includes its share of the bonds, so a formally empty shell has one too.", "Energies are from the Fermi level, and states are counted down to −12 eV, or −17 for Y 4d and S 3p. A shell may have gaps between its marks, so its centre is a mean and needn't be a level. Weight in a distant band can pull a mark far out, and the centre too.", "Densities of states are of both spins, and are converged to about 5%, except beside narrow peaks and in dips. Those at the Fermi level are averaged over about 0.1 eV, so beside a steep edge they take in its tail.", "The rest of the states lies in shells that aren't named, such as most elements' outer s, or in no orbital, as between the atoms. Most metals' empty p shells aren't projected on, so their neighbours' counts and shares take in part of that weight.", "The d shell of Y is wide enough to take in part of the neighbours' states, so its weight in the filled states and at the Fermi level can be too high."], "structure": {"cell": {"a": 6.817, "b": 11.814, "c": 6.809, "beta": 109.49}, "sites": [["Y", "4i", 0.2463, 0, 0.7529], ["Y", "8j", 0.2457, 0.1646, 0.2456], ["Cu", "2a", 0, 0, 0], ["S", "2d", 0, 0.5, 0.5], ["S", "4g", 0, 0.3344, 0], ["S", "4h", 0, 0.1707, 0.5]], "relaxed_in": "r²SCAN", "starting_structure": "a calculated one from the Alexandria database"}, "values": {"filled_shells": {"Y 4d": {"electrons_per_atom": 2.2, "centre_eV": null, "lower_mark_eV": null, "upper_mark_eV": -0.4}, "Cu 3d": {"electrons_per_atom": 9.6, "centre_eV": -3.48, "lower_mark_eV": -3.6, "upper_mark_eV": -3.4}, "S 3p": {"electrons_per_atom": 4.7, "centre_eV": -5.22, "lower_mark_eV": -6.3, "upper_mark_eV": -4.3}}, "states_at_the_fermi_level_per_eV_per_atom": 0.35, "mean_states_per_eV_per_atom_in_ranges_from_the_fermi_level": {"−1.5 to 0 eV": 0.39, "−0.3 to 0 eV": 0.33, "0 to 0.3 eV": 0.34, "0 to 1.5 eV": 0.47}, "shares_at_the_fermi_level_percent": {"Y 4d": 75, "S 3p": 8, "Cu 3d": 1, "the rest": 15}, "states_at_the_fermi_level_per_eV_per_atom_of_its_element": {"Y 4d": 0.53, "Cu 3d": 0.061, "S 3p": 0.069}}, "ground_state": {"method": "r²SCAN", "program": "our DFT code", "energy_above_hull_meV_per_atom": 0, "magnetic_order": "none"}, "notes_on_the_results": {"notes": ["Part of Y 4d lies far down, among the s bands, which pull its lower mark down to −9.9 eV, and can pull its centre too, which comes out at −3.29 eV, so neither is given as a value.", "Within 1.5 eV of the Fermi level the density of states, per eV and atom and averaged over about 0.1 eV, is highest (0.69) at −0.55 eV. It stays above half of that from −1.18 to −0.33 eV. Unaveraged, it is under 0.002, as in a gap or a very light band, from about −3.17 to −1.37 eV."]}, "run_times": {"this_property": ["Our DFT code, r²SCAN single point with density of states (12 atoms, 294 k-points, 1,440-point k-mesh for the density of states): 62 s on 16 vCPUs (AMD EPYC)."]}}